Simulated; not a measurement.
{"formula": "Ac6PuO12", "space_group": "R-3", "property": "band gap", "method": {"name": "HSE06, without phonons or spin–orbit coupling", "program": "dft", "known_error": "We have no test on such magnets, and in our tests on four magnetic dioxides of actinides HSE06 missed the measured gap by 0.3 eV on average."}, "notes": ["The least direct gap is taken within one spin.", "HSE06's band edges were sought on its k-mesh, at points where the ground state's bands lie at or near their edges, and where its own levels pointed to a narrower gap. So a place that symmetry doesn't fix is usually taken from those bands, and is only rough.", "Spin–orbit coupling, which is left out, splits a partly filled f shell, and may change this gap markedly.", "Coordinates of k are in the reciprocal axes of the conventional cell.", "The remaining notes are on the crystal's structure and ground state.", "A partly filled 5f shell has several states in r²SCAN, and a calculation can end in one that is up to 0.1 eV per atom above the lowest, with another gap and another ranking of the magnetic orders.", "r²SCAN puts the filled 5f levels of plutonium too high and the empty ones too low, so the real gap may be much wider than r²SCAN's, as it was by 1.5 to 2 eV in our tests of three dioxides.", "r²SCAN can choose the wrong magnetic order, or give one to a crystal that really has none."], "caution": "The crystal's structure or ground state is in some doubt; see the notes after the results.", "structure": {"cell": {"a": 10.785, "c": 10.315}, "sites": [["Ac", "18f", 0.0462, 0.2537, 0.6489], ["Pu", "3a", 0, 0, 0], ["O", "18f", 0.0381, 0.2275, 0.4048], ["O", "18f", 0.0411, 0.1834, 0.8956]], "relaxed_in": "r²SCAN", "starting_structure": "a calculated one from the Alexandria database"}, "values": {"band_gap_eV": 2.68, "gap_type": "indirect, but nearly direct", "valence_top_at": "near k = (0.33, 0.33, 0)", "conduction_bottom_at": "zone-boundary point k = (0.5, 0.5, 0)", "least_direct_gap_eV": 2.7, "least_direct_gap_at": "zone-boundary point k = (0, 1, 0.5)", "band_gap_with_spin_orbit_eV": null}, "ground_state": {"method": "r²SCAN", "program": "dft", "energy_above_hull_meV_per_atom": 0, "band_gap_eV": 0.98, "band_gap_with_spin_orbit_eV": 0.87, "magnetic_order": "ferromagnetic", "kind_of_order_is_decided_in_this_method": false}, "notes_on_the_results": {"notes": ["At their nearest, the two edges' k-points lie 0.19 Å⁻¹ apart.", "Both edges belong to the majority spin.", "HSE06 with spin–orbit coupling isn't set up here for magnets. The change that the coupling makes in r²SCAN would leave a gap of 2.58 eV, but what it does to this partly filled shell there needn't hold in HSE06.", "The remaining notes are on the crystal's structure and ground state.", "The ground state's moments on plutonium are the spins alone, without the orbital moments that spin–orbit coupling brings. The real moments on plutonium, and their order, may be quite different, or they may vanish.", "The magnetic order is undecided, since the lowest states are too close to rank with confidence. The spins lie 7.1 Å or more apart and hardly couple, so they would be paramagnetic at all but the lowest temperatures.", "A distortion to a lower symmetry shifts atoms by up to 0.02 Å, which is averaged out in the structure that is given."]}, "run_times": {"this_property": ["HSE06 single point with band energies, 2 runs (19 atoms, 18 k-points, bands at 6 k-points, spin-polarised): 24 to 27 min each on 32 vCPUs.", "PBEsol+U single point, 2 runs (19 atoms, 8 k-points, spin-polarised): 22 to 99 s each on 4 vCPUs (Intel Xeon).", "PBEsol+U search for the lowest filling of the orbitals (19 atoms, 8 k-points, spin-polarised, light settings): 49 s on 4 vCPUs (AMD EPYC 9R45).", "Together these used 27 vCPU-hours."]}}